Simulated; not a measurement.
{"molecule": "Ni(CO)2(N2)", "what": "How dicarbonyl(dinitrogen)nickel ionises, takes up an electron and breaks into ions, in the gas", "formula": "C2N2NiO2", "ligands": {"CO": "carbonyl", "N2": "dinitrogen"}, "about": "Each species is calculated as one molecule in vacuum, in its lowest form found. Molecules are chosen to fill series, and some have never been made.", "series": ["The ions of M(CO)2(N2), in the gas", "The ions of Ni(CO)2L (L neutral), in the gas", "The ions of Ni(CO)ₙ(N2), in the gas", "Ions by the loss of CO from M(CO)2(N2), in the gas", "Ions by the loss of CO from Ni(CO)2L (L neutral), in the gas", "Ions by the loss of CO from Ni(CO)ₙ(N2), in the gas", "Ions by the loss of N2 from M(CO)2(N2), in the gas", "Ions by the loss of L from Ni(CO)2L (L neutral), in the gas", "Ions by the loss of N2 from Ni(CO)ₙ(N2), in the gas"], "method": {"program": "PySCF 2.15.1, with density fitting. Our own code converges most of its orbitals, by direct minimisation, moves the atoms, and does some of its sums in a faster order.", "structures": "Relaxed in ωB97X-D3(BJ) and def2-TZVP (def2-SVP on C and H past 12 atoms), with core potentials beyond Kr, and with diffuse s and p functions for an anion. Differences of its forces gave the harmonic vibrations. Hirshfeld's charges and spins rest on spherical, spin-restricted Hartree–Fock atoms in their ground configurations, with fractional fillings.", "search": "A neutral's shapes, conformers and spins were searched with the learned potential OrbMol-v2, and then with DFT. Each ion was relaxed in its likely spins, first in def2-SVP, from the neutral's structure, from forms that the potential proposed and, with up to 8 atoms, from stretched and bent ones. It's the lowest form that any start reached, even if its bonds changed. Other isomers weren't searched for, and may lie lower.", "energies": "Differences of single points on those structures, with all electrons and scalar relativity (X2C), in x2c-TZVPPall with diffuse s, p and d functions (on H, x2c-TZVPall with a diffuse s). Each electronic state is the lowest found in ωB97X-D3(BJ), and the other methods start from it. Open shells are unrestricted, and so is a singlet where that was found to lower it. The main method is ωB97M-V, whose VV10 term is added after convergence, and B2GP-PLYP is a double hybrid. Each species has the spin that is lowest in ωB97M-V, unless all three other functionals put another lower. PBE0, and r²SCAN more so, tend to spread a hole or an extra electron too widely, which makes such ions too stable. An anion counts only if it holds its electron, in ωB97M-V and at its own structure, since the energy of one that doesn't depends on the basis.", "CCSD(T)": "On BHandHLYP's determinant of the same state, in x2c-QZVPPall with diffuse s to f functions (on H, x2c-TZVPPall with diffuse s and p). The empty orbitals are cut to the natural ones with fillings over about 10⁻⁴, and MP2 adds the rest. The valence is correlated, with the outer core of groups 1 to 12 and the filled d shell of groups 13 and 14. It isn't extrapolated to a complete basis.", "shared_terms": "Every method's value includes the same spin–orbit shift, from two-component X2C with Boettger's screening, in a split-valence basis, with 30% exact and 70% non-collinear Slater exchange, whose spin part is scaled where a transition metal's spin would otherwise change. In tests that scaling itself lowered a state by up to 0.14 eV (2% of an ionisation energy), and which states had it isn't recorded. The shift can also miss much of a degenerate level's lowering, which matters most in small radicals of heavy metals. Adiabatic values and thresholds are for 0 K, with the same unscaled zero-point energies. Vertical ones have none. An affinity is positive where the anion lies below the neutral.", "neutrals_whose_search_was_refined_in_PBE0-D3(BJ)_in_dft": ["Ni(CO)2(N2)", "CO", "Ni(CO)2", "N2"]}, "checks_against_measurements": ["On 24 measured vertical ionisation energies of transition metals' compounds (d⁰ and d¹⁰ halides and oxides, metallocenes and two carbonyls), ωB97M-V is off by a mean of 0.22 eV (2.3%), which passes the limit of 5% that was set beforehand, as do its trends. It had no case like this one, so this counts as unchecked.", "On 23 measured adiabatic ionisation energies of transition metals' compounds (small oxides, carbonyls, Cp compounds and three monofluorides), ωB97M-V is off by a mean of 0.22 eV (2.9%), which passes the limit of 5% that was set beforehand, as do its trends. It had no case like this one, so this counts as unchecked.", "On 36 measured adiabatic electron affinities of transition metals' compounds (mostly oxides and carbonyls, with only two halides), ωB97M-V is off by a mean of 0.20 eV (9.8%), which passes the limit of 12% that was set beforehand, as do its trends. It had no case like this one, so this counts as unchecked.", "On 14 measured vertical detachment energies (two thirds of them of metal halides' closed-shell anions), ωB97M-V is off by a mean of 0.13 eV (2.7%), but that is too few to judge. It gave no value for 1 more. Its mean signed error is -2.0%, and its largest is 0.22 eV. Its differences between related molecules are 17% off, and 5 of the 5 that are clearly not zero have the right sign. The other methods' mean errors are PBE0-D3(BJ) 11.1% on 14, r²SCAN-D4 15.0% on 14, B2GP-PLYP-D3(BJ) 5.4% on 14, CCSD(T) 1.2% on 14.", "On 16 measured thresholds of dissociative ionisation (of halomethanes, three hydrides and three carbonyls), ωB97M-V is off by a mean of 0.25 eV (2.1%), which passes the limit of 3% that was set beforehand, as do its trends. It had no case like this one, so this counts as unchecked.", "Vertical affinities and the other thresholds have no check of their own."], "check_of_the_search": "120 of these molecules, of up to 25 atoms, were drawn at random and calculated again from other starts, with twice the search. Of 63 main-group ones, 59 kept their ionisation energies and adiabatic affinity within 0.05 eV (about 0.5% of an ionisation energy), and in 1 a value changed by over 0.2 eV or only one search found the ion. Of 57 with a transition metal, 54 kept their ionisation energies and adiabatic affinity within 0.05 eV (about 0.5% of an ionisation energy), and in none a value changed by over 0.2 eV or only one search found the ion.", "check_in_a_second_code": "Psi4 1.11 repeated ωB97M-V's single points for 56 small molecules drawn at random, from its own first guess and with no search for the electronic state. Of 99 adiabatic ionisation energies and affinities, 88 agree within 0.02 eV (about 0.2% of an ionisation energy, or 1% of an affinity), and 9 differ by over 0.1 eV. In 8 of those Psi4's total energies are the higher, as they would be if it stopped in a higher state. The median difference is 0.3 meV. ", "doubts": ["Some of these results are doubtful; see the notes after them."], "ionisation": {"vertical_ionisation_energy": {"eV": {"ωB97M-V": 7.83, "PBE0-D3(BJ)": 8.05, "r²SCAN-D4": 8.65, "B2GP-PLYP-D3(BJ)": 9.72, "CCSD(T)": 8.38}, "agreement": "They agree on its sign, and span 1.89 eV (24% of ωB97M-V's).", "of_which_eV": {"spin–orbit": -0.01}}, "adiabatic_ionisation_energy": {"eV": {"ωB97M-V": 7.22, "PBE0-D3(BJ)": 7.55, "r²SCAN-D4": 8.43, "B2GP-PLYP-D3(BJ)": 9.26, "CCSD(T)": 7.91}, "agreement": "They agree on its sign, and span 2.04 eV (28% of ωB97M-V's).", "of_which_eV": {"zero-point": -0.02, "spin–orbit": -0.01}}, "the_ion's_relaxation_from_the_neutral's_structure_in_ωB97M-V_eV": -0.59, "the_orbital_that_is_emptied_in_ωB97M-V": {"percent_on": {"Ni 3d": 78, "C 2p": 5, "N 2p": 5, "C 2s": 4}, "rms_radius_Å": 1.2, "without_that_electron_it_is_a": "doublet"}}, "attachment": {"vertical_electron_affinity": {"eV": {"ωB97M-V": 0.43, "PBE0-D3(BJ)": 0.76, "r²SCAN-D4": 0.99, "B2GP-PLYP-D3(BJ)": -1.02, "CCSD(T)": 0.5}, "agreement": "They disagree on its sign, and span 2.01 eV (467% of ωB97M-V's).", "of_which_eV": {"spin–orbit": 0.0}}, "adiabatic_electron_affinity": {"eV": {"ωB97M-V": 0.58, "PBE0-D3(BJ)": 0.96, "r²SCAN-D4": 1.27, "B2GP-PLYP-D3(BJ)": -0.49, "CCSD(T)": 0.75}, "agreement": "They disagree on its sign, and span 1.76 eV (303% of ωB97M-V's).", "of_which_eV": {"zero-point": 0.01, "spin–orbit": 0.0}}, "anion's_vertical_detachment_energy": {"eV": {"ωB97M-V": 0.7, "PBE0-D3(BJ)": 1.02, "r²SCAN-D4": 1.24, "B2GP-PLYP-D3(BJ)": -0.48, "CCSD(T)": 0.74}, "agreement": "They disagree on its sign, and span 1.72 eV (246% of ωB97M-V's).", "of_which_eV": {"spin–orbit": 0.0}}, "the_ion's_relaxation_from_the_neutral's_structure_in_ωB97M-V_eV": -0.13, "the_extra_electron's_orbital_in_the_relaxed_anion_in_ωB97M-V": {"percent_on": {"C 2p": 46, "N 2p": 23, "O 2p": 16, "beyond the free atoms' filled and partly filled shells": 15}, "rms_radius_Å": 2.4, "without_that_electron_it_is_a": "singlet"}}, "breaking": {"a_threshold_is": "The least energy that an electron has to bring, for two parts at rest in their lowest forms. An ion can appear later than that, since no barrier or rate of breaking is calculated, and attachment happens only at the molecule's resonances, which aren't calculated either. A negative threshold means that the step gives out energy. To break a bond into neutrals or an ion pair, an electron usually has to excite the molecule first, which can take several eV more than the energy given. Only the breaks that are listed were calculated, and another, such as one within a ligand or the loss of H2 or HX, may need less.", "breaks": [{"parts": [{"species": "Ni(CO)(N2)", "name": "carbonyl(dinitrogen)nickel", "spins": {"Ni(CO)(N2)": "singlet", "Ni(CO)(N2)⁺": "doublet", "Ni(CO)(N2)⁻": "doublet"}, "in_ωB97M-V_eV": {"adiabatic ionisation energy": 7.02, "adiabatic electron affinity": 0.27}}, {"species": "CO", "name": "carbon monoxide", "spins": {"CO": "singlet", "CO⁺": "doublet"}, "in_ωB97M-V_eV": {"adiabatic ionisation energy": 14.21}, "notes": ["No form of CO⁻ was found that holds its electron and lies less than 1 eV above CO, in ωB97X-D3(BJ) and without zero-point energy."]}], "thresholds": [{"bond dissociation energy at 0 K": "Ni(CO)2(N2) → Ni(CO)(N2) + CO", "eV": {"ωB97M-V": 1.18, "PBE0-D3(BJ)": 1.37, "r²SCAN-D4": 1.7, "B2GP-PLYP-D3(BJ)": 1.7, "CCSD(T)": 1.36}, "agreement": "They agree on its sign, and span 0.52 eV (44% of ωB97M-V's).", "of_which_eV": {"zero-point": -0.08, "spin–orbit": 0.0}}, {"dissociative ionisation": "e⁻ + Ni(CO)2(N2) → Ni(CO)(N2)⁺ + CO + 2 e⁻", "eV": {"ωB97M-V": 8.2, "PBE0-D3(BJ)": 8.68, "r²SCAN-D4": 9.78, "B2GP-PLYP-D3(BJ)": 10.44, "CCSD(T)": 9.06}, "agreement": "They agree on its sign, and span 2.24 eV (27% of ωB97M-V's).", "of_which_eV": {"zero-point": -0.07, "spin–orbit": -0.01}, "dissociation_energy_of_Ni(CO)2(N2)⁺_into_these_in_ωB97M-V_eV": 0.98}, {"dissociative ionisation": "e⁻ + Ni(CO)2(N2) → Ni(CO)(N2) + CO⁺ + 2 e⁻", "eV": {"ωB97M-V": 15.4, "PBE0-D3(BJ)": 15.34, "r²SCAN-D4": 15.53, "B2GP-PLYP-D3(BJ)": 15.73, "CCSD(T)": 15.36}, "agreement": "They agree on its sign, and span 0.39 eV (3% of ωB97M-V's).", "of_which_eV": {"zero-point": -0.07, "spin–orbit": 0.0}, "dissociation_energy_of_Ni(CO)2(N2)⁺_into_these_in_ωB97M-V_eV": 8.17}, {"dissociative attachment": "e⁻ + Ni(CO)2(N2) → Ni(CO)(N2)⁻ + CO", "eV": {"ωB97M-V": 0.91, "PBE0-D3(BJ)": 0.82, "r²SCAN-D4": 0.93, "B2GP-PLYP-D3(BJ)": 3.24, "CCSD(T)": 1.23}, "agreement": "They agree on its sign, and span 2.42 eV (266% of ωB97M-V's).", "of_which_eV": {"zero-point": -0.1, "spin–orbit": 0.0}, "dissociation_energy_of_Ni(CO)2(N2)⁻_into_these_in_ωB97M-V_eV": 1.49}, {"ion pair": "e⁻ + Ni(CO)2(N2) → Ni(CO)(N2)⁻ + CO⁺ + e⁻", "eV": {"ωB97M-V": 15.12, "PBE0-D3(BJ)": 14.8, "r²SCAN-D4": 14.76, "B2GP-PLYP-D3(BJ)": 17.27, "CCSD(T)": 15.22}, "agreement": "They agree on its sign, and span 2.51 eV (17% of ωB97M-V's).", "of_which_eV": {"zero-point": -0.09, "spin–orbit": 0.0}}]}, {"parts": [{"species": "Ni(CO)2", "name": "dicarbonylnickel", "spins": {"Ni(CO)2": "singlet", "Ni(CO)2⁺": "doublet", "Ni(CO)2⁻": "doublet"}, "in_ωB97M-V_eV": {"adiabatic ionisation energy": 7.22, "adiabatic electron affinity": 0.46}}, {"species": "N2", "name": "nitrogen", "spins": {"N2": "singlet", "N2⁺": "doublet"}, "in_ωB97M-V_eV": {"adiabatic ionisation energy": 15.95}, "notes": ["No form of N2⁻ was found that holds its electron and lies less than 1 eV above N2, in ωB97X-D3(BJ) and without zero-point energy."]}], "thresholds": [{"bond dissociation energy at 0 K": "Ni(CO)2(N2) → Ni(CO)2 + N2", "eV": {"ωB97M-V": 0.51, "PBE0-D3(BJ)": 0.64, "r²SCAN-D4": 0.88, "B2GP-PLYP-D3(BJ)": 0.92, "CCSD(T)": 0.69}, "agreement": "They agree on its sign, and span 0.41 eV (80% of ωB97M-V's).", "of_which_eV": {"zero-point": -0.06, "spin–orbit": 0.0}}, {"dissociative ionisation": "e⁻ + Ni(CO)2(N2) → Ni(CO)2⁺ + N2 + 2 e⁻", "eV": {"ωB97M-V": 7.73, "PBE0-D3(BJ)": 8.14, "r²SCAN-D4": 9.19, "B2GP-PLYP-D3(BJ)": 9.91, "CCSD(T)": 8.56}, "agreement": "They agree on its sign, and span 2.18 eV (28% of ωB97M-V's).", "of_which_eV": {"zero-point": -0.06, "spin–orbit": -0.01}, "dissociation_energy_of_Ni(CO)2(N2)⁺_into_these_in_ωB97M-V_eV": 0.5}, {"dissociative ionisation": "e⁻ + Ni(CO)2(N2) → Ni(CO)2 + N2⁺ + 2 e⁻", "eV": {"ωB97M-V": 16.46, "PBE0-D3(BJ)": 16.37, "r²SCAN-D4": 16.44, "B2GP-PLYP-D3(BJ)": 16.48, "CCSD(T)": 16.23}, "agreement": "They agree on its sign, and span 0.25 eV (2% of ωB97M-V's).", "of_which_eV": {"zero-point": -0.07, "spin–orbit": 0.0}, "dissociation_energy_of_Ni(CO)2(N2)⁺_into_these_in_ωB97M-V_eV": 9.24}, {"dissociative attachment": "e⁻ + Ni(CO)2(N2) → Ni(CO)2⁻ + N2", "eV": {"ωB97M-V": 0.04, "PBE0-D3(BJ)": -0.03, "r²SCAN-D4": 0.1, "B2GP-PLYP-D3(BJ)": 2.22, "CCSD(T)": 0.31}, "agreement": "They leave its sign open, as one is within 0.05 eV of zero, and span 2.25 eV.", "of_which_eV": {"zero-point": -0.09, "spin–orbit": 0.0}, "dissociation_energy_of_Ni(CO)2(N2)⁻_into_these_in_ωB97M-V_eV": 0.62}, {"ion pair": "e⁻ + Ni(CO)2(N2) → Ni(CO)2⁻ + N2⁺ + e⁻", "eV": {"ωB97M-V": 16.0, "PBE0-D3(BJ)": 15.7, "r²SCAN-D4": 15.66, "B2GP-PLYP-D3(BJ)": 17.78, "CCSD(T)": 15.85}, "agreement": "They agree on its sign, and span 2.12 eV (13% of ωB97M-V's).", "of_which_eV": {"zero-point": -0.09, "spin–orbit": 0.0}}]}], "notes": ["In ωB97M-V the lowest dissociative ionisation here is e⁻ + Ni(CO)2(N2) → Ni(CO)2⁺ + N2 + 2 e⁻, at 7.73 eV. It's the lowest in the other methods too.", "In ωB97M-V the lowest dissociative attachment here is e⁻ + Ni(CO)2(N2) → Ni(CO)2⁻ + N2, at 0.04 eV. It's the lowest in the other methods too."]}, "structures": [{"species": "Ni(CO)2(N2)", "spin": "singlet", "in_ωB97X-D3(BJ)": {"parts": [{"part": "Ni", "count": 1, "Hirshfeld_charge_e": -0.01}, {"part": "CO", "count": 2, "distances_Å": {"Ni–C": 1.789}, "Hirshfeld_charge_e": -0.03}, {"part": "N2", "count": 1, "distances_Å": {"Ni–N": 1.893}, "Hirshfeld_charge_e": 0.07}], "angles_degrees": {"C–Ni–C": [120], "C–Ni–N": [120]}, "zero_point_energy_eV": 0.638, "harmonic_wavenumbers_cm⁻¹": "64 68 69 226 280 291 320 401 404 450 476 514 2124 2182 2428", "atoms_Å": "Ni 0.000 0.000 0.000; C 0.797 -1.039 -1.220; O 1.324 -1.632 -2.034; C 0.022 1.780 -0.175; O 0.078 2.902 -0.354; N -0.871 -0.789 1.484; N -1.375 -1.246 2.342"}}, {"species": "Ni(CO)2(N2)⁺", "spin": "doublet", "⟨S²⟩_in_ωB97M-V": 0.75, "starts_relaxed": {"by the learned potential": 18, "by DFT": 8}, "in_ωB97X-D3(BJ)": {"parts": [{"part": "Ni", "count": 1, "Hirshfeld_charge_e": 0.31, "Hirshfeld_spin": 0.94}, {"part": "CO", "count": 2, "distances_Å": {"Ni–C": 1.955}, "Hirshfeld_charge_e": 0.25, "Hirshfeld_spin": 0.02}, {"part": "N2", "count": 1, "distances_Å": {"Ni–N": 2.061}, "Hirshfeld_charge_e": 0.2, "Hirshfeld_spin": 0.02}], "angles_degrees": {"C–Ni–C": [161], "C–Ni–N": [99]}, "zero_point_energy_eV": 0.619, "harmonic_wavenumbers_cm⁻¹": "50 69 71 198 228 234 275 293 327 350 353 384 2313 2336 2506", "atoms_Å": "Ni 0.000 0.000 0.000; C 0.691 -1.571 -0.937; O 1.089 -2.462 -1.479; C -0.376 1.862 0.465; O -0.587 2.927 0.722; N -1.033 -0.939 1.516; N -1.578 -1.435 2.318"}}, {"species": "Ni(CO)2(N2)⁻", "spin": "doublet", "⟨S²⟩_in_ωB97M-V": 0.79, "starts_relaxed": {"by the learned potential": 18, "by DFT": 8}, "in_ωB97X-D3(BJ)": {"parts": [{"part": "Ni", "count": 1, "Hirshfeld_charge_e": -0.21, "Hirshfeld_spin": 0.11}, {"part": "CO", "count": 2, "distances_Å": {"Ni–C": 1.758}, "Hirshfeld_charge_e": -0.29, "Hirshfeld_spin": 0.3}, {"part": "N2", "count": 1, "distances_Å": {"Ni–N": 1.826}, "Hirshfeld_charge_e": -0.2, "Hirshfeld_spin": 0.28}], "angles_degrees": {"C–Ni–C": [122], "C–Ni–N": [119]}, "zero_point_energy_eV": 0.625, "harmonic_wavenumbers_cm⁻¹": "66 69 74 318 318 348 394 435 456 485 518 534 1938 1974 2164", "atoms_Å": "Ni 0.000 0.000 0.000; C -0.539 0.577 -1.571; O -0.943 0.967 -2.590; C -1.077 -0.080 1.388; O -1.828 -0.113 2.275; N 1.737 -0.529 0.196; N 2.798 -0.850 0.315"}}], "notes_on_the_results": {"doubts": ["ωB97M-V is 0.85 eV from CCSD(T) for e⁻ + Ni(CO)2(N2) → Ni(CO)(N2)⁺ + CO + 2 e⁻ (and over 0.35 eV for the vertical ionisation energy, the adiabatic ionisation energy and 1 more threshold), so the main value is unsure.", "CCSD(T) is unsure, since its triples move it by 1.46 eV for e⁻ + Ni(CO)2(N2) → Ni(CO)(N2)⁺ + CO + 2 e⁻ (and over 0.6 eV for the vertical ionisation energy, the adiabatic ionisation energy and 1 more threshold).", "The double hybrid lies 2.31 eV outside the other functionals' range for e⁻ + Ni(CO)2(N2) → Ni(CO)(N2)⁻ + CO (and over 0.6 eV for the adiabatic ionisation energy, the adiabatic electron affinity, the vertical ionisation energy, the anion's vertical detachment energy, the vertical electron affinity and 5 more thresholds). Either side may be wrong, as where one determinant describes a species badly.", "In the reference determinant of B2GP-PLYP-D3(BJ), Ni(CO)2(N2)⁻ is a mixture of spins (⟨S²⟩ is 1.28, against 0.75 for a pure doublet), which makes B2GP-PLYP-D3(BJ) less sure.", "In the reference determinant of CCSD(T), Ni(CO)(N2)⁻ is a mixture of spins (⟨S²⟩ is 1.18, against 0.75 for a pure doublet), which makes CCSD(T) and B2GP-PLYP-D3(BJ) less sure.", "In the reference determinant of CCSD(T), Ni(CO)2⁻ is a mixture of spins (⟨S²⟩ is 1.10, against 0.75 for a pure doublet), which makes CCSD(T) and B2GP-PLYP-D3(BJ) less sure.", "In B2GP-PLYP-D3(BJ), Ni(CO)2(N2)⁺ at the neutral's structure slid away from the electronic state that it started in.", "In the reference determinant of B2GP-PLYP-D3(BJ), Ni(CO)2(N2)⁻ at the neutral's structure is a mixture of spins (⟨S²⟩ is 1.33, against 0.75 for a pure doublet), which makes B2GP-PLYP-D3(BJ) less sure."]}, "run_times": ["ωB97X-D3(BJ) relaxations of a neutral species, with its vibrations, and its single points in four functionals and with spin–orbit coupling, and its ions at that structure, its Hartree–Fock orbitals and its dipole in small fields, in PySCF (7 atoms): 732 s on 8 vCPUs (AMD EPYC).", "CCSD(T) in a quadruple-zeta basis, in PySCF, 6 runs (7 atoms): 565 to 5,977 s each on 32 vCPUs (AMD EPYC, Intel Xeon).", "search over the ions' shapes, conformers and spins, with the learned potential OrbMol-v2, 3 runs (5 to 7 atoms): 16 to 32 s each on 4 vCPUs (AMD EPYC).", "ωB97X-D3(BJ) relaxations of a cation, with its vibrations, and its single points in four functionals and with spin–orbit coupling, in PySCF (7 atoms): 882 s on 8 vCPUs (AMD EPYC).", "ωB97X-D3(BJ) relaxations of an anion, with its vibrations, and its single points in four functionals and with spin–orbit coupling, in PySCF (7 atoms): 1,127 s on 8 vCPUs (Intel Xeon).", "search over shapes, conformers and spins, with the learned potential OrbMol-v2 (5 atoms): 15 s on 4 vCPUs (AMD EPYC).", "ωB97X-D3(BJ) relaxations of a neutral species, with its vibrations, and its single points in four functionals and with spin–orbit coupling, and its ions at that structure, its Hartree–Fock orbitals and its dipole in small fields, in PySCF, 4 runs (2 to 5 atoms): 21 to 546 s each on 4 vCPUs (AMD EPYC).", "CCSD(T) in a quadruple-zeta basis, in PySCF, 12 runs (5 atoms): 119 to 1,021 s each on 16 vCPUs (AMD EPYC, Intel Xeon).", "ωB97X-D3(BJ) relaxations of a cation, with its vibrations, and its single points in four functionals and with spin–orbit coupling, in PySCF, 4 runs (2 to 5 atoms): 26 to 431 s each on 4 vCPUs (AMD EPYC).", "ωB97X-D3(BJ) relaxations of an anion, with its vibrations, and its single points in four functionals and with spin–orbit coupling, in PySCF, 2 runs (5 atoms): 582 to 874 s each on 4 vCPUs (AMD EPYC).", "CCSD(T) in a quadruple-zeta basis, in PySCF, 4 runs (2 atoms): 7 to 13 s each on 4 vCPUs (AMD EPYC).", "ωB97X-D3(BJ) relaxations of an anion, in PySCF, 2 runs (2 atoms): 14 s each on 4 vCPUs (AMD EPYC)."]}